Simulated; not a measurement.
{"material": "amorphous Y₀.₆Al₀.₄O₁.₅ on monolayer MoS₂", "family": "amorphous insulators on monolayer channels", "design": {"channel": "MoS2", "host": "Y", "guest": "Al", "share": 0.4, "nitrogen": 0}, "what": "one periodic stack of amorphous Y₀.₆Al₀.₄O₁.₅ and monolayer MoS₂, with two interfaces", "formula": "Al19Mo12Y29H8O76S24", "method": "A stack is periodic, with one perfect trigonal prismatic sheet of 12 formula units between the two faces of a film of the insulator. The film was melted and quenched alone by the learned potential PET-MAD, with every mass set to 25 u, and four hydrogens on each face, which extra anions balance (two H₂O in an oxide). Restraints kept it within 21 Å, the anions apart, and each hydrogen on an anion near its face. That potential, with D3's dispersion, laid the sheet on the film and set the stack's height. Then r²SCAN+rVV10 relaxed its atoms for up to about eight steps at Γ, and r²SCAN at one other k-point lined up the sheet and the film's middle by the potentials at their atoms. The insulator's edges are medians over 6 cells of the glass alone, which PET-MAD quenched and r²SCAN relaxed. They are from PBE0 with 1/ε∞ of exact exchange, in one snapshot of PET-MAD's zero-point and 300 K vibrations. The sheet is cut from the 2H crystal, as r²SCAN+rVV10 relaxes that. Its edges are the free sheet's in HSE06, each moved as spin–orbit coupling moves r²SCAN's. The code is our DFT code, but for the crystal, the spin–orbit shifts and the glass's ε∞, which are VASP's.", "check_against_measurements": {"summary": "This method failed its check, against 20 barriers for holes by photoemission on MoS₂ and WS₂ of one or more layers. A change of insulator was 1.31 eV off (root mean square), where 0.5 was allowed and predicting no change gives 1.28. The values were 1.0 eV off, and the worst, one each of TiO₂ and ZnO, 2.5 eV. Three changes of channel on silica were 0.95 eV off, against 0.57. Six conduction edges by internal photoemission were from 0.4 eV too low to 1.4 eV too high. These figures are from before hydrogen was tethered to the anions in the melt. The channel's gap, which the barrier for electrons subtracts, is unchecked, as are the density, the permittivity and the bonds.", "properties": {}}, "caveats": ["The barriers rest on the dipoles of the film's faces, which the potential and the assumed amount of hydrogen set, and the standard errors leave that out. The potential feels no long-range field, and nothing keeps a film unpolarised. So a stack's barriers are for the film's middle, between faces whose own can differ by 2 eV. An insulator that is grown on a sheet may meet it quite differently, and its screening of the sheet's gap isn't included.", "A stack has a gap if r²SCAN gives it over 0.3 eV at its one k-point. The others are averaged in, and the mean is unsound if they are the majority.", "By our own rule, a cell is partly crystallised if its cations' strongest Bragg peak is over half a perfect crystal's. Glassy ones have 0.15 to 0.4 of it, and some lie between.", "The hybrid's gaps of these glasses can miss those of real films by about 2 eV either way. Silica's is 9.9 eV against a measured 8.9 (Afanas'ev and Stesmans, 2000).", "The quick quench leaves defects in some films, such as molecules of water, or silicon with under four anions."], "this_stack": {"electron_barrier_ev": 2.933, "hole_barrier_ev": 1.183, "r2scan_gap_at_one_k_point_ev": 1.974}, "mean_of_all_stacks": {"electron_barrier_ev": 3.215, "hole_barrier_ev": 0.903, "percent_with_a_gap": 100.0}, "partly_crystallised": false, "strongest_bragg_peak_of_the_cations": 0.188, "closest_pair_across_without_hydrogen": {"atoms": "S–O", "angstrom": 2.86}, "hydrogens_on_no_anion": 0, "oxygens_with_two_or_more_hydrogens": 0, "quench_ps": 14.4, "structure_from_learned_potential": {"lattice_angstrom": [[11.0, 0.0, 0.0], [-5.5, 9.526, 0.0], [0.0, 0.0, 24.944]], "sites_fractional": [["Mo", 0.1436, 0.6266, 0.0645], ["S", 0.8109, 0.2944, 0.0027], ["S", 0.811, 0.2937, 0.1274], ["Mo", 0.3097, 0.9602, 0.0645], ["S", 0.976, 0.6269, 0.0028], ["S", 0.9793, 0.6266, 0.1276], ["Mo", 0.1435, 0.127, 0.0653], ["S", 0.8108, 0.7932, 0.0029], ["S", 0.8102, 0.7944, 0.1278], ["Mo", 0.31, 0.4604, 0.0644], ["S", 0.9764, 0.1261, 0.0034], ["S", 0.9764, 0.1272, 0.1275], ["Mo", 0.4758, 0.793, 0.0632], ["S", 0.1435, 0.4599, 0.0023], ["S", 0.1448, 0.4615, 0.127], ["Mo", 0.4754, 0.2929, 0.0657], ["S", 0.1415, 0.9591, 0.0031], ["S", 0.1443, 0.9606, 0.1276], ["Mo", 0.6443, 0.6276, 0.0653], ["S", 0.3099, 0.2933, 0.003], ["S", 0.3095, 0.2951, 0.1274], ["Mo", 0.8093, 0.9596, 0.065], ["S", 0.4784, 0.6262, 0.0016], ["S", 0.4764, 0.6275, 0.1263], ["Mo", 0.6439, 0.1275, 0.0647], ["S", 0.3087, 0.7942, 0.0016], ["S", 0.3103, 0.7941, 0.1263], ["Mo", 0.8123, 0.4604, 0.0657], ["S", 0.4765, 0.128, 0.0025], ["S", 0.4766, 0.1263, 0.1274], ["Mo", 0.9767, 0.7924, 0.0657], ["S", 0.6436, 0.4589, 0.005], ["S", 0.6442, 0.4608, 0.1278], ["Mo", 0.9774, 0.2944, 0.0651], ["S", 0.6446, 0.9617, 0.0016], ["S", 0.64, 0.9576, 0.1256], ["Al", 0.1602, 0.8036, 0.8222], ["O", 0.4562, 0.2159, 0.5563], ["O", 0.4186, 0.314, 0.6545], ["Y", 0.2753, 0.6026, 0.7819], ["Y", 0.8791, 0.5778, 0.8431], ["O", 0.6891, 0.0104, 0.3926], ["Y", 0.5195, 0.9629, 0.7928], ["Al", 0.2924, 0.0861, 0.7542], ["O", 0.7355, 0.0691, 0.2278], ["O", 0.6854, 0.7462, 0.3988], ["Y", 0.4552, 0.5604, 0.4101], ["O", 0.057, 0.6659, 0.7728], ["Y", 0.9949, 0.8071, 0.7135], ["O", 0.4672, 0.1312, 0.7706], ["O", 0.468, 0.4886, 0.3309], ["O", 0.7099, 0.2389, 0.5963], ["Y", 0.8965, 0.0138, 0.596], ["O", 0.0584, 0.4052, 0.7708], ["O", 0.4226, 0.8622, 0.4984], ["O", 0.8392, 0.6385, 0.4438], ["O", 0.0782, 0.4264, 0.2769], ["O", 0.8999, 0.6579, 0.2471], ["O", 0.5621, 0.4145, 0.7586], ["O", 0.1169, 0.6157, 0.5536], ["Y", 0.7058, 0.6485, 0.5126], ["O", 0.482, 0.0457, 0.6438], ["O", 0.3133, 0.7964, 0.8303], ["O", 0.8786, 0.8942, 0.6722], ["O", 0.8081, 0.5715, 0.6858], ["O", 0.0122, 0.0582, 0.4213], ["O", 0.6395, 0.2916, 0.2553], ["Y", 0.0071, 0.6042, 0.4784], ["O", 0.2788, 0.3578, 0.4445], ["O", 0.999, 0.1213, 0.3011], ["Y", 0.3191, 0.8332, 0.6624], ["Al", 0.679, 0.1525, 0.2705], ["Y", 0.4771, 0.304, 0.3211], ["O", 0.6441, 0.8437, 0.7892], ["O", 0.409, 0.717, 0.6172], ["Y", 0.6402, 0.6827, 0.844], ["O", 0.5902, 0.637, 0.6974], ["O", 0.6827, 0.0981, 0.5061], ["Y", 0.6196, 0.3718, 0.621], ["O", 0.097, 0.1797, 0.6385], ["Y", 0.3728, 0.3386, 0.5191], ["O", 0.3013, 0.4531, 0.7209], ["O", 0.8145, 0.8875, 0.5173], ["Y", 0.6643, 0.8625, 0.6976], ["Al", 0.0212, 0.8048, 0.2881], ["O", 0.7135, 0.0826, 0.8435], ["Y", 0.6453, 0.9044, 0.4719], ["Y", 0.9141, 0.2795, 0.8357], ["O", 0.0518, 0.2177, 0.8816], ["O", 0.5601, 0.4496, 0.46], ["O", 0.2644, 0.2262, 0.7682], ["O", 0.9466, 0.0938, 0.7894], ["O", 0.5138, 0.671, 0.4907], ["Al", 0.6657, 0.1291, 0.6607], ["Al", 0.7837, 0.6626, 0.38], ["O", 0.9486, 0.7338, 0.5463], ["Al", 0.0833, 0.7369, 0.5867], ["O", 0.4057, 0.7833, 0.7307], ["Y", 0.329, 0.7974, 0.3073], ["Al", 0.1583, 0.2234, 0.4028], ["Al", 0.6895, 0.578, 0.7293], ["O", 0.3967, 0.8891, 0.3888], ["O", 0.1365, 0.9704, 0.2677], ["Y", 0.7042, 0.3814, 0.4297], ["Y", 0.4935, 0.0433, 0.5564], ["O", 0.8206, 0.8859, 0.8707], ["O", 0.1638, 0.1099, 0.5384], ["Y", 0.0884, 0.2486, 0.7246], ["O", 0.3962, 0.698, 0.2453], ["O", 0.8194, 0.2526, 0.315], ["O", 0.158, 0.9486, 0.7919], ["O", 0.2961, 0.5997, 0.3502], ["Y", 0.9126, 0.4961, 0.3042], ["O", 0.085, 0.3254, 0.3754], ["Y", 0.3235, 0.6428, 0.5384], ["Al", 0.1413, 0.5081, 0.3903], ["O", 0.2204, 0.6205, 0.4484], ["Al", 0.1666, 0.1298, 0.2906], ["Al", 0.6261, 0.2905, 0.757], ["O", 0.2578, 0.1095, 0.899], ["O", 0.9523, 0.231, 0.5587], ["O", 0.6855, 0.5335, 0.8852], ["O", 0.6989, 0.2957, 0.693], ["O", 0.5543, 0.2004, 0.3848], ["O", 0.2211, 0.9889, 0.6938], ["O", 0.7873, 0.376, 0.7928], ["O", 0.038, 0.3803, 0.6607], ["Al", 0.8097, 0.25, 0.5393], ["Al", 0.7878, 0.9817, 0.8227], ["O", 0.7151, 0.0089, 0.6271], ["Y", 0.0423, 0.936, 0.4882], ["O", 0.0772, 0.7016, 0.6571], ["O", 0.1565, 0.8351, 0.4575], ["Y", 0.9419, 0.4753, 0.7095], ["Al", 0.3951, 0.4055, 0.7671], ["Al", 0.5552, 0.0445, 0.3721], ["O", 0.5682, 0.5157, 0.5759], ["O", 0.2509, 0.1803, 0.3554], ["O", 0.9776, 0.5009, 0.3902], ["Al", 0.0894, 0.3224, 0.6039], ["O", 0.7909, 0.6806, 0.7837], ["O", 0.8305, 0.3929, 0.5001], ["Y", 0.3063, 0.4803, 0.2759], ["O", 0.3015, 0.2807, 0.2592], ["O", 0.1078, 0.7139, 0.3069], ["O", 0.0396, 0.7817, 0.8719], ["O", 0.2443, 0.902, 0.5851], ["O", 0.9061, 0.8001, 0.339], ["Al", 0.9879, 0.2726, 0.3133], ["Y", 0.0599, 0.0117, 0.8607], ["O", 0.2585, 0.426, 0.5731], ["O", 0.6689, 0.0567, 0.7251], ["O", 0.9744, 0.4665, 0.8856], ["Y", 0.8479, 0.9617, 0.3611], ["Y", 0.417, 0.5195, 0.6439], ["O", 0.5275, 0.02, 0.3014], ["Al", 0.2997, 0.8148, 0.4462], ["Y", 0.2662, 0.1126, 0.6182], ["O", 0.7265, 0.4942, 0.3506], ["O", 0.4192, 0.5324, 0.8167], ["H", 0.6194, 0.3024, 0.2185], ["H", 0.8258, 0.1126, 0.2108], ["H", 0.8211, 0.654, 0.229], ["H", 0.4439, 0.7393, 0.2121], ["H", 0.6557, 0.4872, 0.9196], ["H", 0.3299, 0.206, 0.8968], ["H", 0.1038, 0.265, 0.9132], ["H", 0.0329, 0.5013, 0.9168]]}, "structure_after_r2scan": {"lattice_angstrom": [[11.0, 0.0, 0.0], [-5.5, 9.526, 0.0], [0.0, 0.0, 24.944]], "sites_fractional": [["Mo", 0.0705, 0.564, 0.0635], ["S", 0.7376, 0.23, 0.0005], ["S", 0.7374, 0.2315, 0.1255], ["Mo", 0.2371, 0.8971, 0.0632], ["S", 0.9043, 0.5647, 0.0005], ["S", 0.9036, 0.5631, 0.1258], ["Mo", 0.071, 0.0637, 0.0634], ["S", 0.7362, 0.7302, 0.0012], ["S", 0.7383, 0.7308, 0.1267], ["Mo", 0.2376, 0.3964, 0.065], ["S", 0.903, 0.063, 0.001], ["S", 0.9049, 0.0636, 0.1258], ["Mo", 0.4033, 0.7299, 0.0637], ["S", 0.0722, 0.3967, 0.0019], ["S", 0.0697, 0.3972, 0.1267], ["Mo", 0.4028, 0.2288, 0.0642], ["S", 0.0706, 0.8976, 0.0005], ["S", 0.0707, 0.8969, 0.126], ["Mo", 0.5708, 0.5638, 0.0644], ["S", 0.2378, 0.2316, 0.0019], ["S", 0.2363, 0.2282, 0.1271], ["Mo", 0.7368, 0.8966, 0.0638], ["S", 0.4038, 0.5627, 0.0016], ["S", 0.404, 0.5639, 0.1272], ["Mo", 0.5704, 0.0635, 0.0636], ["S", 0.2373, 0.7304, 0.0006], ["S", 0.2366, 0.7304, 0.1262], ["Mo", 0.7381, 0.3973, 0.0629], ["S", 0.404, 0.0637, 0.001], ["S", 0.4036, 0.0624, 0.1266], ["Mo", 0.9041, 0.7306, 0.0634], ["S", 0.5689, 0.396, 0.0018], ["S", 0.5714, 0.3961, 0.1264], ["Mo", 0.904, 0.2303, 0.0636], ["S", 0.5702, 0.8963, 0.0008], ["S", 0.5693, 0.8963, 0.1258], ["Al", 0.1758, 0.8152, 0.8235], ["O", 0.4746, 0.234, 0.5569], ["O", 0.4376, 0.3321, 0.6552], ["Y", 0.2906, 0.6167, 0.7823], ["Y", 0.8936, 0.5879, 0.8431], ["O", 0.7158, 0.0359, 0.392], ["Y", 0.534, 0.9754, 0.7943], ["Al", 0.3089, 0.1004, 0.7553], ["O", 0.7251, 0.06, 0.2258], ["O", 0.7095, 0.7698, 0.3979], ["Y", 0.4799, 0.5811, 0.4106], ["O", 0.0738, 0.6784, 0.7738], ["Y", 0.0134, 0.8216, 0.7137], ["O", 0.4836, 0.1458, 0.7722], ["O", 0.495, 0.5118, 0.3309], ["O", 0.7293, 0.2559, 0.5966], ["Y", 0.9161, 0.0315, 0.5959], ["O", 0.075, 0.4173, 0.7712], ["O", 0.4442, 0.8799, 0.5001], ["O", 0.863, 0.662, 0.4432], ["O", 0.1111, 0.4556, 0.2768], ["O", 0.9303, 0.6838, 0.2462], ["O", 0.5808, 0.4305, 0.7591], ["O", 0.1385, 0.6358, 0.5535], ["Y", 0.7279, 0.6676, 0.5132], ["O", 0.5009, 0.065, 0.6441], ["O", 0.3287, 0.8081, 0.8321], ["O", 0.8984, 0.9111, 0.6726], ["O", 0.8264, 0.5873, 0.6858], ["O", 0.0365, 0.0792, 0.4204], ["O", 0.6474, 0.3004, 0.2527], ["Y", 0.0293, 0.6254, 0.4783], ["O", 0.3002, 0.3787, 0.4442], ["O", 0.0225, 0.1436, 0.2978], ["Y", 0.3391, 0.852, 0.663], ["Al", 0.6939, 0.1664, 0.2682], ["Y", 0.5008, 0.3256, 0.3204], ["O", 0.6586, 0.8567, 0.7902], ["O", 0.4284, 0.7354, 0.6182], ["Y", 0.656, 0.6932, 0.8428], ["O", 0.609, 0.6544, 0.6986], ["O", 0.702, 0.119, 0.5052], ["Y", 0.638, 0.3883, 0.6211], ["O", 0.1164, 0.1974, 0.6385], ["Y", 0.3943, 0.3586, 0.5194], ["O", 0.3188, 0.4678, 0.7212], ["O", 0.8351, 0.9072, 0.5172], ["Y", 0.6854, 0.8811, 0.6985], ["Al", 0.049, 0.8305, 0.2881], ["O", 0.7299, 0.0959, 0.8446], ["Y", 0.6676, 0.9248, 0.4714], ["Y", 0.9322, 0.291, 0.8361], ["O", 0.0634, 0.2221, 0.8849], ["O", 0.583, 0.4702, 0.4595], ["O", 0.2815, 0.241, 0.7695], ["O", 0.9611, 0.1057, 0.7901], ["O", 0.5362, 0.6907, 0.4908], ["Al", 0.684, 0.1459, 0.6613], ["Al", 0.8085, 0.687, 0.3792], ["O", 0.9703, 0.7545, 0.5462], ["Al", 0.1041, 0.7559, 0.5868], ["O", 0.4196, 0.7987, 0.732], ["Y", 0.3538, 0.8187, 0.3105], ["Al", 0.1812, 0.2449, 0.4018], ["Al", 0.7079, 0.5935, 0.7292], ["O", 0.4245, 0.9111, 0.3915], ["O", 0.1627, 0.9952, 0.2657], ["Y", 0.7295, 0.4047, 0.4294], ["Y", 0.5135, 0.0615, 0.5568], ["O", 0.835, 0.8961, 0.8712], ["O", 0.1837, 0.1285, 0.5385], ["Y", 0.1062, 0.2633, 0.7245], ["O", 0.4381, 0.7333, 0.2485], ["O", 0.8453, 0.2745, 0.3067], ["O", 0.1765, 0.9622, 0.7933], ["O", 0.3209, 0.62, 0.352], ["Y", 0.9394, 0.5208, 0.3047], ["O", 0.1058, 0.3442, 0.3738], ["Y", 0.3448, 0.6612, 0.5391], ["Al", 0.1641, 0.5261, 0.391], ["O", 0.2414, 0.6406, 0.4489], ["Al", 0.1918, 0.1549, 0.2882], ["Al", 0.6428, 0.3041, 0.7576], ["O", 0.2588, 0.0965, 0.907], ["O", 0.9713, 0.2497, 0.5588], ["O", 0.7014, 0.5465, 0.8875], ["O", 0.717, 0.3118, 0.6937], ["O", 0.58, 0.2248, 0.384], ["O", 0.2379, 0.0061, 0.6947], ["O", 0.803, 0.387, 0.794], ["O", 0.0559, 0.396, 0.661], ["Al", 0.8292, 0.2697, 0.5392], ["Al", 0.8024, 0.9938, 0.8239], ["O", 0.7359, 0.0275, 0.6282], ["Y", 0.063, 0.9555, 0.4879], ["O", 0.0966, 0.719, 0.6573], ["O", 0.1803, 0.8567, 0.4581], ["Y", 0.9595, 0.49, 0.7098], ["Al", 0.4126, 0.42, 0.7671], ["Al", 0.5797, 0.0678, 0.3731], ["O", 0.5871, 0.5332, 0.576], ["O", 0.2741, 0.204, 0.3535], ["O", 0.9994, 0.518, 0.3904], ["Al", 0.1088, 0.3398, 0.604], ["O", 0.8101, 0.6951, 0.7838], ["O", 0.8508, 0.4148, 0.5011], ["Y", 0.3391, 0.5102, 0.2758], ["O", 0.3272, 0.3077, 0.2576], ["O", 0.1331, 0.7384, 0.3088], ["O", 0.0519, 0.7912, 0.8721], ["O", 0.2641, 0.9211, 0.5857], ["O", 0.9311, 0.8246, 0.338], ["Al", 0.0151, 0.2969, 0.3101], ["Y", 0.0701, 0.0174, 0.8611], ["O", 0.2784, 0.4438, 0.5738], ["O", 0.6825, 0.0708, 0.726], ["O", 0.9945, 0.4805, 0.8849], ["Y", 0.8729, 0.9861, 0.3603], ["Y", 0.4366, 0.5375, 0.6444], ["O", 0.5456, 0.0405, 0.3031], ["Al", 0.3226, 0.8344, 0.4477], ["Y", 0.2852, 0.1299, 0.6187], ["O", 0.7533, 0.5186, 0.3496], ["O", 0.4356, 0.5463, 0.8168], ["H", 0.6253, 0.3126, 0.2164], ["H", 0.8173, 0.0905, 0.212], ["H", 0.8488, 0.678, 0.2297], ["H", 0.5187, 0.8033, 0.2281], ["H", 0.6485, 0.4745, 0.9135], ["H", 0.3372, 0.1904, 0.9041], ["H", 0.1192, 0.2721, 0.9155], ["H", 0.0584, 0.5245, 0.9142]]}, "definitions": "The barrier for holes is the channel's valence edge less the insulator's, and that for electrons is the insulator's conduction edge less the channel's. By our own rule, the glass's valence edge passes over one filled level for every 20 anions, which in oxides usually puts it 0.2 to 0.7 eV under the highest, and with nitrogen can put it further. Its conduction edge passes over up to as many empty levels that are spread over fewer than ten atoms.", "run_times": ["r²SCAN and HSE06 on the channel in our DFT code, 2 runs (3 to 12 atoms): 8 to 30 s each on 16 vCPUs (AMD EPYC, Intel Xeon).", "melt, quench and vibrations of the glass with PET-MAD, 6 runs (105 atoms): 1,989 to 2,184 s each on 4 vCPUs (AMD EPYC).", "r²SCAN relaxation of the glass in our DFT code, 6 runs (105 atoms): 94 to 702 s each on 16 vCPUs (AMD EPYC, Intel Xeon).", "levels of the glass in our DFT code, once with HSE06 and twice with dielectric-dependent PBE0, 6 runs (105 atoms): 182 to 399 s each on 16 vCPUs (AMD EPYC, Intel Xeon).", "melt and quench of the film with PET-MAD, 16 runs (132 atoms): 897 to 2,936 s each on 4 vCPUs (AMD EPYC, Intel Xeon).", "relaxation of the sheet on the film with PET-MAD and D3, 16 runs (168 atoms): 402 to 1,343 s each on 4 vCPUs (AMD EPYC).", "r²SCAN+rVV10 relaxation of the stack in our DFT code, 16 runs (168 atoms): 68 to 180 s each on 16 vCPUs (AMD EPYC, Intel Xeon)."]}